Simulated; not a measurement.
{"formula": "TlSb4F13", "space_group": "I-4", "property": "electronic permittivity and Born charges", "method": {"name": "HSE06 perturbation theory, with the ions held, on the structure from r²SCAN", "program": "dft", "known_error": "In our tests of HSE06 on 19 crystals without moments, the electronic permittivity was typically 2% from the measured one, and at worst 35% too low."}, "notes": ["The indices and the reflectance, at normal incidence, hold well below the gap and above the vibrations, and the polarisability is by Clausius and Mossotti's relation. A single permittivity is a mean over directions, and the single index and the reflectance follow from the mean electronic permittivity. The principal indices are listed lowest first, and the birefringence is their spread.", "Tensors have x along a and y in the plane of a and b, and a Born tensor is that of the atom at its site's listed position, with a row for each direction of the field. An element's sites are numbered in the structure's order.", "The structure's stability wasn't tested in HSE06.", "The values leave out spin–orbit coupling.", "The remaining notes are on the crystal's structure and ground state.", "Without spin–orbit coupling, the gap in r²SCAN of a halide of Tl or Pb is typically about 10% too narrow."], "structure": {"cell": {"a": 9.559, "c": 6.564}, "sites": [["Tl", "2a", 0, 0, 0], ["Sb", "8g", 0.0218, 0.3003, 0.4958], ["F", "2c", 0, 0.5, 0.25], ["F", "8g", 0.0736, 0.8489, 0.6542], ["F", "8g", 0.0813, 0.3676, 0.904], ["F", "8g", 0.0993, 0.7653, 0.2774]], "relaxed_in": "r²SCAN", "starting_structure": "a measured one from the Crystallography Open Database"}, "values": {"electronic_permittivity": 2.68, "refractive_index": 1.64, "principal_refractive_indices": [1.628, 1.628, 1.654], "birefringence": 0.026, "reflectance_below_the_gap": 0.058, "electronic_polarisability_Å3_per_formula_unit": 25.7, "electronic_permittivity_tensor": [[2.65, 0, 0], [0, 2.65, 0], [0, 0, 2.73]], "born_charges_e": [{"site": "Tl", "mean": 1.73, "tensor": [[1.4, 0.07, 0], [-0.07, 1.4, 0], [0, 0, 2.38]]}, {"site": "Sb", "mean": 3.67, "tensor": [[3.15, -0.06, -0.13], [0.01, 4.3, -0.1], [-0.22, -0.2, 3.57]]}, {"site": "F1", "mean": -1.64, "tensor": [[-1.48, -0.15, 0], [0.15, -1.48, 0], [0, 0, -1.97]]}, {"site": "F2", "mean": -1.32, "tensor": [[-1.25, -0.56, 0.01], [-0.85, -1.56, -0.59], [-0.21, -0.61, -1.16]]}, {"site": "F3", "mean": -1.24, "tensor": [[-1.3, -0.65, -0.34], [-0.35, -1.27, -0.41], [-0.27, -0.57, -1.14]]}, {"site": "F4", "mean": -1.14, "tensor": [[-1.02, -0.19, 0.34], [-0.3, -1.02, 0.22], [0.61, 0.22, -1.37]]}]}, "ground_state": {"method": "r²SCAN", "program": "dft", "energy_above_hull_meV_per_atom": 0, "magnetic_order": "none"}, "run_times": {"this_property": ["HSE06 single point (18 atoms, 3×3×3 k-mesh): 21 s on 16 vCPUs (AMD EPYC).", "HSE06 DFPT permittivity and Born charges with their ground state (18 atoms, 3×3×3 k-mesh, further k-points of its own for the field's response): 49 s on 32 vCPUs (AMD EPYC).", "Together these used 32 vCPU-minutes."]}}